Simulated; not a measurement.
{"formula": "La2Ir4Ga3Sn", "space_group": "P-4m2", "property": "optical response and colour of a metal", "method": {"name": "r²SCAN", "program": "dft", "known_error": "In our tests on 21 metals, its reflectance near 633 nm missed the measured one by 4 percentage points in the median, but by 19 to 28 in copper, TiN and AuAl₂, and in an earlier test by 38 in VN."}, "notes": ["The spectrum is that of independent particles, without local fields or spin–orbit coupling. The free electrons' damping isn't calculated, but taken as 0.1 eV. The transitions between bands are smeared by 0.1 eV, and their lifetimes, which would smooth peaks and dips, are left out.", "A reflectance is a flat surface's at normal incidence, and the colour is that of its mirror reflection in daylight. They and ε are means over polarisations. The film is free-standing and has that mean ε, and the sunlight is AM1.5G. The sphere is far smaller than the wavelength, and a value for a range is a mean over photon energy.", "r²SCAN misplaces the f levels of La, so the transitions from or to them are unreliable.", "The lowest plasmon is taken as the first energy at which ε₁ rises through zero with an ε₂ under 2, or under 5 if that zero is sharp. The strongest peak of energy loss can lie far higher. Over 8 eV ε₁ often grazes zero, so the plasmon can be many eV wide, and another zero could have counted. Its energy hasn't been tested against measurement."], "structure": {"cell": {"a": 4.365, "c": 10.327}, "sites": [["La", "2g", 0, 0.5, 0.2335], ["Ir", "1a", 0, 0, 0], ["Ir", "1b", 0.5, 0.5, 0], ["Ir", "2g", 0, 0.5, 0.6387], ["Ga", "1c", 0.5, 0.5, 0.5], ["Ga", "2g", 0, 0.5, 0.8798], ["Sn", "1d", 0, 0, 0.5]], "relaxed_in": "r²SCAN", "starting_structure": "a calculated one from the Alexandria database"}, "values": {"unscreened_plasma_energy_of_free_electrons_eV": 3.77, "least_unscreened_plasma_energy_over_polarisations_eV": 2.87, "polarisation_of_plasmon_and_onset": "across c", "lowest_plasmon_eV": 13.4, "interband_onset_eV": null, "reflectance_percent": {"450 nm": 52, "550 nm": 52, "633 nm": 55, "650 nm": 56}, "permittivity_at_633_nm": {"ε1": -0.87, "ε2": 21}, "interband_ε2": {"0.5 eV": 36, "0.75 eV": 35, "1 eV": 37, "1.25 eV": 25, "1.5 eV": 28, "2 eV": 21, "3 eV": 15, "5 eV": 7.1}, "plasmonic_quality_−ε1/ε2_at_633_nm": 0.04, "colour_CIELAB": {"L*": 78, "a*": 1, "b*": 2, "C*": 2}, "sunlight_absorbed_by_an_opaque_piece_percent": 43, "daylight_through_a_10_nm_film_percent": 23, "width_of_hyperbolic_range_eV": 0.0, "absorption_of_a_small_sphere_in_water_um2_per_um3": {"400 to 700 nm": 15, "700 to 1350 nm": 4.9}, "mean_interband_ε2_from_800_to_2500_nm": 32}, "ground_state": {"method": "r²SCAN", "program": "dft", "energy_above_hull_meV_per_atom": 14, "magnetic_order": "none"}, "notes_on_the_results": {"notes": ["The free electrons' plasma energy is 3.77 eV (4.1 across c and 2.9 along c). The plasmon is given for light polarised across c, where the crystal conducts best. That polarisation's ε₁ first rises through zero at 0.86 eV, but with an ε₂ of 23 that is too damped to count as a plasmon. The lowest zero that is sharp, or has little loss, is the plasmon at 13.40 eV.", "Up to 8 eV, the mean ε₂ of the transitions between bands has a local peak of 43 at 0.9 eV. For light polarised across c, the ε₂ of the transitions between bands is already over 1 at 0.3 eV, the lowest energy that is looked at, so no onset is given. A clear window, in which it stays under 1 just above the plasmon, is looked for only where the plasmon lies under 5 eV.", "At 633 nm, depending on the polarisation, it reflects 57% across c and 53% along c, a contrast of 4 points.", "The absorption of a small sphere of it in water has no strong, clear peak between 0.5 and 5 eV, but rises to 66 μm² per μm³ by 5 eV. The sphere's plasmon needs ε₁ near −3.5 and a small ε₂.", "From 5.68 eV to 7.48 eV, ε₁ is negative for one polarisation and positive for another, and that is the widest of several such stretches. But to count as hyperbolic it has to be larger in size than ε₂ in both, and no such range is 0.05 eV wide. Within that stretch it comes nearest at 5.88 eV, where ε is 1.4 + 6.5i across c and −1.7 + 8.0i along c."]}, "run_times": {"this_property": ["r²SCAN single point with independent-particle optics (10 atoms, 294 k-points, 147-point k-mesh for the optics, 177 bands, k·p interpolation between the k-points): 2.0 min on 4 vCPUs (AMD EPYC)."]}}